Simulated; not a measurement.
{"title": "H₂O breaking the Si–Si dimer bond of (*Si)₂(*SiH)Si(OCH₃), on Si(100)-(2×1), with one H on each dimer atom", "sort": "cleavage of a dimer bond", "process": "chemical etching, by neutral molecules or atoms in a vacuum, with no ions, light or solvent", "equation": "(*Si)₂(*SiH)Si(OCH₃) + H₂O(g) → (*Si)₂Si(OCH₃)(OH) + *SiH₂", "notation": "A star marks an atom that is bound to the rest of the solid, a dot a dangling bond, and (g) one molecule or atom in the gas.", "surface": "Si(100)-(2×1), with one H on each dimer atom. On the reacting Si atom, OCH₃ took the place of H.", "molecules": ["H₂O, water"], "series": [{"series": "A molecule breaks one of a surface atom's bonds (the proton's relay: none; the surface: Si(100)-(2×1), with one H on each dimer atom; the site: 1; the bond: to *SiH (a dimer bond); the atom's end groups: (OCH₃); the atom's bonds to the solid: 3)", "what_changes": "the etchant", "here": "H₂O"}, {"series": "A molecule breaks one of a surface atom's bonds (the etchant: H₂O; the proton's relay: none; the surface: Si(100)-(2×1), with one H on each dimer atom; the site: 1; the bond: to *SiH (a dimer bond); the atom's bonds to the solid: 3)", "what_changes": "the atom's end groups", "here": "(OCH₃)"}, {"series": "A molecule breaks one of a surface atom's bonds (the etchant: H₂O; the proton's relay: none; the atom's end groups: (OCH₃); the atom's bonds to the solid: 3; the kind of bond: one to the solid)", "what_changes": "the surface and its site", "here": "Si(100)-(2×1), with one H on each dimer atom; site 1; (*Si)₂(*SiH)Si(OCH₃); bond to *SiH (a dimer bond)"}], "method": {"slab": "The slab was cut from the bulk crystal, with 7 atomic layers and an H-capped back. The lowest 2 layers and their H are held. For this record DFT relaxed all but the 32 held atoms of the slab's 84 (Si₅₆CH₂₆O), in a periodic cell of 10.87 by 10.87 Å at 90° (1.18 nm²) that is 25 Å high. The cell's sides and the held atoms' places were set beforehand, with our DFT code, another plane-wave PAW code.", "dft": "Plane-wave PAW DFT in VASP 6.6.1, with a cutoff of 500 eV, a 2×2 mesh of k-points shifted from Γ by 0.5 and 0.5 of a step, Gaussian smearing of 0.01 eV and a dipole correction. Each gas is one molecule in a box, at the same cutoff. The PAW datasets are VASP's C_GW_new, H_GW, O_GW_new and Si, whose projectors are applied in real space on slabs. Structures were converged on r²SCAN+rVV10's own forces, to 0.03 eV/Å unless a doubt says otherwise, by our optimiser, in which a learned potential only chooses the next point. Each energy is then a single point from a fresh start, with its total moment held at a whole number. Where a closed shell on a slab had orbitals that polarise easily, or a narrow gap, a start with opposed moments was tried too, and a triplet if that won, if the gap was narrow or, in r²SCAN+rVV10, if one atom had filled and empty levels close together. A molecule with a small gap was tried at other total moments. Other methods began from r²SCAN+rVV10's moments, and on a slab kept an open shell's total. The lowest state is given, and that search can miss a lower one. The values in HSE06-D3(BJ), rev-vdW-DF2 and RPBE are such single points on r²SCAN+rVV10's structures, and not those methods' own minima or saddles. RPBE has no dispersion term, so can put a state that dispersion binds, as it does a large adsorbed molecule, far too high. Short launches in RPBE start each run, seed its spins, and print the charges of r²SCAN+rVV10's orbitals, which they then hold still. Their energies and forces, of which VASP can warn, aren't used. HSE06's exact exchange is on VASP's coarser grid (PRECFOCK = Fast), which by an estimate puts about 1% of such cases off by 0.02 to 0.05 eV, or over 10% of a small value.", "search": "Paths were searched with the potential PET-MAD (PET-MAD-S 1.6, learned from r²SCAN without spin), with D3(BJ) added. From 1 choice of reacting atoms it relaxed 112 poses with the bonds half made, tried to climb from 16 of them to saddles, and drove the bonds from 10 other starts, and found 22 paths, repeats included. 3 of the lowest paths were then tried in DFT. The record gives one that runs downhill from the gas if there is one, and otherwise the lowest, preferring those without side reactions. Each saddle has a negative curvature in DFT, and was followed down on both sides. A lower path, or another reaction altogether, may exist. Any barrier between the gas and the path's start wasn't searched for in DFT. Beside those counts, a second search from 40 new starts, with another learned potential, offered DFT one further path. The path that is given came from it. The lowest product was also sought by a second search, from new starts.", "clusters": "A value “on a cluster” is the slab's in HSE06-D3(BJ), plus the named method's less HSE06-D3(BJ)'s on H16O2Si9, which is cut from each structure around the reacting atoms, with H on its 13 cut bonds. A gas is its own cluster. Those runs are PySCF's, all-electron and scalar-relativistic (X2C), with density fitting and no counterpoise correction. The functionals are in x2c-TZVPPall with added diffuse functions, and the VV10 and rVV10 terms are evaluated on densities that were converged without them. Whatever the cluster leaves out, such as most of a molecule's binding by dispersion, stays the hybrid's. As a test of the cut, the change from r²SCAN+rVV10 to HSE06-D3(BJ) in the barrier differs by 0.02 eV between cluster and slab, or 2% of that value. In six steps of deposition, ωB97M-V's values on a cluster lay a mean 0.07 eV (6%) from its values on the whole slab in our DFT code, mostly binding more, and 0.19 eV (25%) for one adsorption.", "zero_point_terms": "They are harmonic, from the vibrations of 11 atoms at and around the reacting bonds, with all the others held. DFT's are from central differences of 0.03 Å, which soften the turning of an X–H, so that a free H₂'s or HF's reads up to about 200i cm⁻¹. "}, "known_errors": ["Where 17 saddles from the same search were set against experiments, mostly for small molecules on silicon and metals, r²SCAN+rVV10's energy from the gas was off by 0.38 eV on average (70% of their mean size), and too low in 16. Against seven measured activation energies of eliminations from silanes, halodisilanes and germanes in the gas, r²SCAN+rVV10 with zero-point terms was off by 0.18 eV on average (8%), and missed our mark on the changes between like reactions (0.28 eV off, or about 100% of their mean size). On those molecules ωB97M-V (7%) and CCSD(T) (5%) met our marks. The highest step of one atom's removal didn't predict the measured activation energies of eight whole etches of Si and SiO₂, and missed our mark. Three of those, all by halogens or their atoms, had a stage for which no path to a stable product was found, and the other five were off by 0.8 eV on average (about 80%). These checks, and any counts of repeated searches, are from calculations in our DFT code, another code. The quickest 26 of 28 steps that were searched afresh in both codes had the same sort of outcome, though in one a search found only a part of the path. Their r²SCAN+rVV10 barriers and other energies differed by a mean 0.018 eV (under 2%), and by at most 0.05 eV but for two reaction energies (0.13 and 0.28 eV), whose searches probably found different products. The other 2 weren't compared.", "In a random 44 steps with a whole barrier, a harder search from another seed moved that by a mean 0.04 eV (3%), and lowered no highest saddle by over 0.05 eV, but in two it found only a barrier 0.3 or 0.5 eV (5 or 48%) higher. Of eight with a partial or stray path, it lowered one by 1.05 eV (75% of those barriers' mean). Of 11 with no barrier, it gave a saddle in one. ", "Energies are electronic ones, extrapolated to no smearing, with no zero-point, thermal or entropy terms and no spin–orbit coupling. They hold for this slab and coverage, and the slab's size wasn't varied for this case."], "doubts": ["This is the flat monohydride, whereas a wafer that was last cleaned in HF is rougher and richer in H."], "reacting_bonds": {"mechanism_searched": "The reacting Si atom gains OH, and the Si atom from which it parts gains H.", "site_and_mechanism": "directly", "bonds_to_form": ["Si49–O85", "Si52–H86"], "bonds_to_break": ["O85–H86", "Si49–Si52"]}, "outcome": "One saddle was found on the path.", "values": [{"quantity": "barrier", "definition": "The energy of the saddle less that of the adsorbed complex. The path itself starts 0.08 eV above the latter, and no barrier between those two was calculated.", "eV": {"r²SCAN+rVV10": 1.38, "HSE06-D3(BJ)": 1.38, "rev-vdW-DF2": 1.32, "RPBE": 1.58, "ωB97M-V on a cluster": 1.4}, "agreement": "The slab's 3 methods with dispersion span 0.06 eV, or 4% of r²SCAN+rVV10's value.", "zero_point_term_to_add_eV": {"r²SCAN+rVV10": -0.05}}, {"quantity": "saddle's energy from the gas", "definition": "The energy of the saddle less that of the reactants apart. It's negative where the saddle lies below the gas's level.", "eV": {"r²SCAN+rVV10": 1.02, "HSE06-D3(BJ)": 1.06, "rev-vdW-DF2": 0.99, "RPBE": 1.58, "ωB97M-V on a cluster": 1.09}, "agreement": "The slab's 3 methods with dispersion agree on the sign, and span 0.07 eV, or 7% of r²SCAN+rVV10's value. RPBE, without dispersion, has the same sign as r²SCAN+rVV10.", "zero_point_term_to_add_eV": {"r²SCAN+rVV10": 0.03}}, {"quantity": "reverse barrier", "definition": "The energy of the saddle less that of the path's end.", "eV": {"r²SCAN+rVV10": 2.07, "HSE06-D3(BJ)": 1.97, "rev-vdW-DF2": 1.9, "RPBE": 1.92, "ωB97M-V on a cluster": 2.21}, "agreement": "The slab's 3 methods with dispersion span 0.17 eV, or 8% of r²SCAN+rVV10's value.", "zero_point_term_to_add_eV": {"r²SCAN+rVV10": 0.01}}, {"quantity": "adsorption energy", "definition": "The energy of the adsorbed complex less that of the reactants apart. It's negative where the gas binds, before it reacts. Only places near the reacting sites were searched.", "eV": {"r²SCAN+rVV10": -0.36, "HSE06-D3(BJ)": -0.31, "rev-vdW-DF2": -0.33, "RPBE": 0.0, "ωB97M-V on a cluster": -0.32}, "agreement": "The slab's 3 methods with dispersion agree on the sign, and span 0.05 eV, or 14% of r²SCAN+rVV10's value.", "zero_point_term_to_add_eV": {"r²SCAN+rVV10": 0.08}}, {"quantity": "reaction energy", "definition": "The energy of the path's end less that of the reactants apart. It's negative where the step releases energy. The product is the minimum in which this path ends, and may not be the lowest.", "eV": {"r²SCAN+rVV10": -1.06, "HSE06-D3(BJ)": -0.9, "rev-vdW-DF2": -0.92, "RPBE": -0.34, "ωB97M-V on a cluster": -1.12}, "agreement": "The slab's 3 methods with dispersion agree on the sign, and span 0.16 eV, or 15% of r²SCAN+rVV10's value. RPBE, without dispersion, has the same sign as r²SCAN+rVV10.", "zero_point_term_to_add_eV": {"r²SCAN+rVV10": 0.02}}], "rate_constants": {"about": "log₁₀ of rates in s⁻¹ over one saddle at one site, by harmonic transition-state theory. Each takes its method's energies, and r²SCAN+rVV10's quantum vibrations of the atoms that the zero-point terms cover, with those under 50 cm⁻¹ raised to that. The spread is that of the methods with dispersion. It isn't the whole error, since tunnelling, other paths, anharmonic motion and the other atoms' entropy are left out. None is given where a barrier is too low for the theory, or from a molecule that the method binds by under 3kT. They haven't been checked against measurements, and aren't rates of growth or etching.", "tables": [{"of": "From the gas over the saddle. It's for a free site and an ideal gas at 1 Torr, and holds while adsorbed molecules mostly desorb again. None is given where they would mostly fill the site.", "rates": [{"celsius": 25, "log10_per_second": {"r²SCAN+rVV10": -15.0, "HSE06-D3(BJ)": -15.8, "rev-vdW-DF2": -14.5, "RPBE": -24.4, "ωB97M-V on a cluster": -16.2}, "spread_in_decades": 1.7}, {"celsius": 250, "log10_per_second": {"r²SCAN+rVV10": -7.5, "HSE06-D3(BJ)": -8.0, "rev-vdW-DF2": -7.2, "RPBE": -12.9, "ωB97M-V on a cluster": -8.2}, "spread_in_decades": 1.0}, {"celsius": 600, "log10_per_second": {"r²SCAN+rVV10": -3.4, "HSE06-D3(BJ)": -3.6, "rev-vdW-DF2": -3.2, "RPBE": -6.6, "ωB97M-V on a cluster": -3.8}, "spread_in_decades": 0.6}]}, {"of": "From the adsorbed complex over the saddle. The molecule can desorb instead, so this doesn't rank gases by how readily they react.", "rates": [{"celsius": 25, "log10_per_second": {"r²SCAN+rVV10": -10.4, "HSE06-D3(BJ)": -10.3, "rev-vdW-DF2": -9.3, "RPBE": null, "ωB97M-V on a cluster": -10.8}, "spread_in_decades": 1.5}, {"celsius": 250, "log10_per_second": {"r²SCAN+rVV10": -0.8, "HSE06-D3(BJ)": -0.8, "rev-vdW-DF2": -0.2, "RPBE": null, "ωB97M-V on a cluster": -1.0}, "spread_in_decades": 0.8}, {"celsius": 600, "log10_per_second": {"r²SCAN+rVV10": 4.3, "HSE06-D3(BJ)": 4.3, "rev-vdW-DF2": 4.7, "RPBE": null, "ωB97M-V on a cluster": 4.2}, "spread_in_decades": 0.5}]}, {"of": "Backwards from the path's end over the saddle.", "rates": [{"celsius": 25, "log10_per_second": {"r²SCAN+rVV10": -22.5, "HSE06-D3(BJ)": -20.8, "rev-vdW-DF2": -19.7, "RPBE": -19.9, "ωB97M-V on a cluster": -24.8}, "spread_in_decades": 5.1}, {"celsius": 250, "log10_per_second": {"r²SCAN+rVV10": -7.2, "HSE06-D3(BJ)": -6.2, "rev-vdW-DF2": -5.6, "RPBE": -5.8, "ωB97M-V on a cluster": -8.6}, "spread_in_decades": 3.0}, {"celsius": 600, "log10_per_second": {"r²SCAN+rVV10": 0.9, "HSE06-D3(BJ)": 1.5, "rev-vdW-DF2": 1.9, "RPBE": 1.8, "ωB97M-V on a cluster": 0.1}, "spread_in_decades": 1.8}]}]}, "notes": ["A separate search over sites and conformers found no product of this equation alone that lies more than 0.05 eV below this path's."], "states": {"about": "All of these are r²SCAN+rVV10's, unless a key names another method. An atom's number is its place in the cell, and a bonded neighbour is any atom within about 1.3 times the sum of the covalent radii, which at a saddle can be a mere contact. Energies count from the surface before the step, with any arriving gas far away. An imaginary wavenumber is from DFT's curvature along a direction that the optimiser's model gave, so its size is roughly a lower limit. Stiff vibrations are the harmonic ones above 1300 cm⁻¹, of the atoms around the reacting bonds alone. A slab's gap and edges are those of the whole thin slab at its k-points, surface states and underside included, so they aren't the material's own. Those points omit Γ, so they can overstate even the slab's gap, and serve only to compare states. Where a molecule has no bound empty level, its LUMO is a state of its box. The dipole is the whole cell's, and is positive where its positive end is on top. Bader's charges are left out where their basins were doubtful, and on a slab with covalent bonds between like atoms, where their signs can mislead. Hirshfeld's are on another scale, and are usually several times smaller. ", "in_order": [{"state": "the surface before the step", "is": "a minimum", "lengths_Å": {"Si49–Si52": 2.4}, "stiff_vibrations_per_cm": [2160], "bonded_neighbours_Å": {"Si49": "O80 1.65, Si41 2.37, Si48 2.37, Si52 2.40", "Si52": "H75 1.49, Si43 2.35, Si44 2.35, Si49 2.40"}, "hirshfeld_charges_e": {"Si49": 0.17, "Si52": 0.07}, "gap_eV": {"r²SCAN+rVV10": 1.65, "HSE06-D3(BJ)": 2.08}, "band_edges_from_the_vacuum_eV": {"r²SCAN+rVV10": {"highest_filled": -5.19, "lowest_empty": -3.55}, "HSE06-D3(BJ)": {"highest_filled": -5.47, "lowest_empty": -3.39}}, "dipole_e_Å": 0.07}, {"state": "the arriving gas", "is": "a molecule of H₂O", "lengths_Å": {"O85–H86": 0.96}, "stiff_vibrations_per_cm": [1629, 3778, 3882], "bonded_neighbours_Å": {"O85": "H86 0.96, H87 0.96", "H86": "O85 0.96"}, "hirshfeld_charges_e": {"O85": -0.31, "H86": 0.15}, "homo_lumo_gap_eV": {"r²SCAN+rVV10": 7.19, "HSE06-D3(BJ)": 7.95}}, {"state": "the adsorbed complex", "is": "a minimum off the path, the lowest that was found with the gas whole, which may lie at another site", "energy_eV": -0.36, "lengths_Å": {"O85–H86": 0.97, "H86–O80": 1.88, "H86–Si49": 2.8}, "stiff_vibrations_per_cm": [1634, 2151, 3587, 3829], "bonded_neighbours_Å": {"Si49": "O80 1.67, Si41 2.36, Si48 2.37, Si52 2.40", "O80": "C81 1.43, Si49 1.67", "O85": "H87 0.96, H86 0.97", "H86": "O85 0.97"}, "hirshfeld_charges_e": {"Si49": 0.17, "O80": -0.2, "O85": -0.28, "H86": 0.11}, "gap_eV": {"r²SCAN+rVV10": 1.66, "HSE06-D3(BJ)": 2.09}, "dipole_e_Å": 0.14}, {"state": "the path's start", "is": "a minimum", "energy_eV": -0.28, "lengths_Å": {"Si49–O85": 3.46, "Si52–H86": 4.29, "O85–H86": 0.96, "Si49–Si52": 2.42}}, {"state": "the saddle", "is": "a saddle", "energy_eV": 1.02, "lengths_Å": {"Si49–O85": 1.94, "Si52–H86": 2.19, "O85–H86": 1.01, "Si49–Si52": 3.13}, "angles_deg": {"H86–O85–Si49": 99, "Si52–Si49–O85": 69, "O85–H86–Si52": 141, "Si49–Si52–H86": 48}, "imaginary_wavenumber_per_cm": 227, "stiff_vibrations_per_cm": [1419, 2047, 2932, 3636], "bonded_neighbours_Å": {"Si49": "O80 1.68, O85 1.94, Si48 2.34, Si41 2.36", "Si52": "H75 1.51, Si43 2.33, Si44 2.33", "O85": "H87 0.97, H86 1.01, Si49 1.94", "H86": "O85 1.01"}, "hirshfeld_charges_e": {"Si49": 0.24, "Si52": -0.03, "O85": -0.14, "H86": 0.11}, "gap_eV": {"r²SCAN+rVV10": 1.68, "HSE06-D3(BJ)": 2.1}, "dipole_e_Å": 0.43}, {"state": "the path's end", "is": "a minimum", "energy_eV": -1.06, "lengths_Å": {"Si49–O85": 1.65, "Si52–H86": 1.48, "O85–H86": 2.49, "Si49–Si52": 4.22}, "stiff_vibrations_per_cm": [2152, 2213, 3785], "bonded_neighbours_Å": {"Si49": "O80 1.65, O85 1.65, Si41 2.34, Si48 2.34", "Si52": "H86 1.48, H75 1.49, Si44 2.35, Si43 2.35", "O85": "H87 0.96, Si49 1.65", "H86": "Si52 1.48"}, "hirshfeld_charges_e": {"Si49": 0.29, "Si52": 0.12, "O85": -0.27, "H86": -0.07}, "gap_eV": {"r²SCAN+rVV10": 1.71, "HSE06-D3(BJ)": 2.15}, "dipole_e_Å": 0.24}]}, "structures": {"about": "Positions in Å of the reacting groups and the atoms that hold them, with the vacuum along +z. The minima and saddles are r²SCAN+rVV10's. The slab is periodic in its plane, so two bonded atoms may be printed a cell apart.", "the path's start": "Si41 4.15 6.73 13.73; Si43 4.01 1.43 13.75; Si44 6.72 4.15 13.72; Si48 1.43 3.99 13.72; Si49 3.21 4.92 14.93; Si52 4.94 3.23 14.96; H75 5.34 2.89 16.35; O80 2.64 5.29 16.46; O85 2.76 2.70 17.55; H86 1.95 2.33 17.90; H87 2.54 3.62 17.31", "the saddle": "Si41 4.19 6.73 13.74; Si43 4.04 1.43 13.72; Si44 6.73 4.12 13.73; Si48 1.41 4.00 13.71; Si49 2.80 5.33 15.04; Si52 5.02 3.13 14.97; H75 5.67 2.48 16.18; O80 1.78 6.44 15.78; O85 3.05 4.56 16.80; H86 3.64 3.79 16.55; H87 2.21 4.26 17.19", "the path's end": "Si41 4.14 6.77 13.72; Si43 4.03 1.40 13.74; Si44 6.76 4.12 13.75; Si48 1.37 4.04 13.73; Si49 2.71 5.45 15.03; Si52 5.69 2.46 15.02; H75 6.73 1.40 15.12; O80 1.70 6.39 15.93; O85 3.73 4.62 16.03; H86 5.35 2.77 16.43; H87 3.35 3.93 16.59"}, "run_times": ["relaxations with the learned potential PET-MAD and D3(BJ) (84 atoms): 124 s on 8 vCPUs (AMD EPYC).", "search for the step's paths with the learned potential PET-MAD and D3(BJ) (87 atoms): 2,389 s on 16 vCPUs (AMD EPYC).", "starts for a second search with the learned potential PET-MAD and D3(BJ) (87 atoms): 223 s on 8 vCPUs (AMD EPYC).", "searches for saddles and their ends with a learned potential, and not DFT (87 atoms): 64 s on one shared H100.", "single points on a second search's paths with the learned potential PET-MAD and D3(BJ) (87 atoms): 54 s on 4 vCPUs (AMD EPYC).", "search for the lowest product with the learned potential PET-MAD and D3(BJ) (87 atoms): 332 s on 16 vCPUs (Intel Xeon).", "first guesses at the step's saddles with the learned potential PET-MAD and D3(BJ) (87 atoms): 376 s on 16 vCPUs (AMD EPYC).", "relaxations with a learned potential, and not DFT (87 atoms): 33 s on one shared H100.", "checks of the proposed structures with the learned potential PET-MAD and D3(BJ) (87 atoms): 17 s on 8 vCPUs (Intel Xeon).", "single points of a molecule or a capped cluster in HSE06-D3(BJ), ωB97M-V, r²SCAN+rVV10, in a triple-zeta basis, in PySCF, 4 runs (24 to 27 atoms): 197 to 361 s each on 16 vCPUs (AMD EPYC).", "single points of a molecule or a capped cluster in HSE06-D3(BJ), ωB97M-V, r²SCAN+rVV10, in a triple-zeta basis, in PySCF (3 atoms): 12 s on 8 vCPUs (AMD EPYC)."]}